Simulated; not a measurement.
{"formula": "Cu2Ti3O8", "space_group": "C2/m", "property": "electric field gradients and quadrupole couplings", "method": {"name": "r²SCAN", "program": "dft", "known_error": "In our tests on 74 crystals, none a known magnet or with a U, 83 quadrupole couplings lay typically 10% from the measured ones, but small ones can be far off, and in four salts with nearly degenerate d orbitals Fe's Mössbauer splittings were mostly 1.6 to 3 times too large."}, "notes": ["The gradients are for atoms at rest. Vzz is the tensor's principal value of largest size. A coupling is the size of eQVzz/h, for the isotope's tabulated quadrupole moment Q (Stone, IAEA, INDC(NDS)-0833, 2021). A site's number counts its element's sites in the structure's order.", "The gradients are those of the magnetic state, whose order, uneven filling of the orbitals or slight distortion can give a site a gradient or an asymmetry that the structure's symmetry forbids. Where it makes a site's atoms differ, the largest is given. An NQR line leaves out the hyperfine field of that order, which would split it.", "The remaining notes are on the crystal's structure and ground state.", "r²SCAN can choose the wrong magnetic order, or give one to a crystal that really has none."], "caution": "The crystal's structure or ground state is in some doubt; see the notes after the results.", "structure": {"cell": {"a": 9.652, "b": 5.802, "c": 5.111, "beta": 99.85}, "sites": [["Cu", "4i", 0.2796, 0, 0.9474], ["Ti", "2a", 0, 0, 0], ["Ti", "4h", 0, 0.263, 0.5], ["O", "4i", 0.099, 0, 0.3549], ["O", "4i", 0.3956, 0, 0.62], ["O", "8j", 0.1223, 0.2313, 0.8633]], "relaxed_in": "r²SCAN", "starting_structure": "a calculated one from the Open Quantum Materials Database"}, "values": {"sites": {"Cu": {"Vzz_1e21_V_per_m2": -18.0, "asymmetry": 0.1, "Vzz_axis": "towards a neighbouring O", "isotope": "63Cu", "quadrupole_coupling_size_MHz": 96.0, "highest_NQR_line_MHz": 48.1}, "Ti1": {"Vzz_1e21_V_per_m2": -5.83, "asymmetry": 0.24, "isotope": "49Ti", "quadrupole_coupling_size_MHz": 34.8, "highest_NQR_line_MHz": 7.42}, "Ti2": {"Vzz_1e21_V_per_m2": 4.85, "asymmetry": 0.57, "isotope": "49Ti", "quadrupole_coupling_size_MHz": 29.0, "highest_NQR_line_MHz": 5.99}, "O1": {"Vzz_1e21_V_per_m2": -1.09, "asymmetry": 0.6, "isotope": "17O", "quadrupole_coupling_size_MHz": 0.676, "highest_NQR_line_MHz": 0.191}, "O2": {"Vzz_1e21_V_per_m2": 2.07, "asymmetry": 0.2, "isotope": "17O", "quadrupole_coupling_size_MHz": 1.28, "highest_NQR_line_MHz": 0.382}, "O3": {"Vzz_1e21_V_per_m2": -3.72, "asymmetry": 0.44, "isotope": "17O", "quadrupole_coupling_size_MHz": 2.3, "highest_NQR_line_MHz": 0.667}}}, "ground_state": {"method": "r²SCAN", "program": "dft", "energy_above_hull_meV_per_atom": 92, "magnetic_order": "antiferromagnetic"}, "notes_on_the_results": {"notes": ["By Löwdin's projections, Cu's d orbitals hold 9.27 electrons, and dxy + dx²−y² − (dxz + dyz)/2 − dz² is −0.60, with z along the axis of Vzz. These counts move charge from anions to cations, so they compare only between sites with like neighbours, and to about 0.03 electron. A positive imbalance makes Vzz more positive, but uneven p orbitals, which aren't counted, often outweigh it.", "The remaining notes are on the crystal's structure and ground state.", "Without a U, the gap in r²SCAN of a compound with moments on an open d shell can be several times too narrow."]}, "run_times": {"this_property": ["r²SCAN single point with electric field gradients (13 atoms, 288 k-points, spin-polarised): 33 s on 16 vCPUs (AMD EPYC).", "r²SCAN single point (13 atoms, 288 k-points, spin-polarised): 41 s on 16 vCPUs (AMD EPYC).", "Together these used 20 vCPU-minutes."]}}